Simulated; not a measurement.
{"formula": "La8Ge5Se", "space_group": "I-4", "property": "orbital make-up of the electronic states", "method": {"name": "r²SCAN, with Löwdin's projections of the states", "program": "our DFT code", "known_error": "In our tests on 61 crystals, our DFT code and VASP agreed within 0.05 eV on a centre and 1 point on a share nine times in ten, but another choice of orbitals often changes a share by 10 to 60% of itself, and typically moves a centre by 0.1 eV, or by 0.3 for an early metal's d and 0.7 for a metal's p."}, "notes": ["Our DFT code projects the states on free atoms' orbitals, made orthogonal by Löwdin's method, and our own script averages over energy, so counts and shares are approximate.", "A shell's centre is the mean energy of the middle 80% of its filled states, over all its element's atoms, and its marks are the means around their 10% and 90% points. Its count includes its share of the bonds, so a formally empty shell has one too.", "Energies are from the Fermi level, and states are counted down to −12 eV, or −17 for La 5d, Ge 4s, Ge 4p and Se 4p. A shell may have gaps between its marks, so its centre is a mean and needn't be a level. Weight in a distant band can pull a mark far out, and the centre too.", "Densities of states are of both spins, and are converged to about 5%, except beside narrow peaks and in dips. Those at the Fermi level are averaged over about 0.1 eV, so beside a steep edge they take in its tail.", "The rest of the states lies in shells that aren't named, such as most elements' outer s, or in no orbital, as between the atoms. Most metals' empty p shells aren't projected on, so their neighbours' counts and shares take in part of that weight.", "The d shell of La is wide enough to take in part of the neighbours' states, so its weight in the filled states and at the Fermi level can be too high.", "The f shell of La is empty in the free atom, so its count is mixed in from other states, and its weight in the filled states and at the Fermi level depends much on the projection.", "These states are calculated without spin–orbit coupling, which would split Se 4p."], "caution": "The crystal's structure or ground state is in some doubt; see the notes after the results.", "structure": {"cell": {"a": 9.348, "c": 9.355}, "sites": [["La", "8g", 0.067, 0.3144, 0.9378], ["La", "8g", 0.0703, 0.181, 0.3089], ["Ge", "2a", 0, 0, 0], ["Ge", "8g", 0.1263, 0.248, 0.6244], ["Se", "2c", 0, 0.5, 0.25]], "relaxed_in": "r²SCAN", "starting_structure": "a calculated one from the Alexandria database"}, "values": {"filled_shells": {"La 5d": {"electrons_per_atom": 2.0, "centre_eV": -2.07, "lower_mark_eV": null, "upper_mark_eV": -0.5}, "La 4f": {"electrons_per_atom": 0.1, "centre_eV": -1.44, "lower_mark_eV": -4.4, "upper_mark_eV": -0.4}, "Ge 4s": {"electrons_per_atom": 1.4, "centre_eV": -7.83, "lower_mark_eV": -8.1, "upper_mark_eV": -7.3}, "Ge 4p": {"electrons_per_atom": 3.0, "centre_eV": -1.65, "lower_mark_eV": -2.6, "upper_mark_eV": -0.9}, "Se 4p": {"electrons_per_atom": 4.5, "centre_eV": -4.33, "lower_mark_eV": -4.4, "upper_mark_eV": -3.4}}, "states_at_the_fermi_level_per_eV_per_atom": 0.72, "mean_states_per_eV_per_atom_in_ranges_from_the_fermi_level": {"−1.5 to 0 eV": 0.67, "−0.3 to 0 eV": 0.46, "0 to 0.3 eV": 1.03, "0 to 1.5 eV": 1.05}, "shares_at_the_fermi_level_percent": {"La 5d": 81, "La 4f": 7, "Ge 4p": 7, "Se 4p": 1, "the rest": 5}, "states_at_the_fermi_level_per_eV_per_atom_of_its_element": {"La 5d": 1.02, "La 4f": 0.086, "Ge 4s": 0.008, "Ge 4p": 0.13, "Se 4p": 0.054}}, "ground_state": {"method": "r²SCAN", "program": "our DFT code", "energy_above_hull_meV_per_atom": 27, "magnetic_order": "ferromagnetic", "kind_of_order_is_decided_in_this_method": false}, "notes_on_the_results": {"notes": ["Part of La 5d lies far down, among the s bands, which pull its lower mark down to −6.6 eV, so that isn't given as a value.", "Within 1.5 eV of the Fermi level the density of states, per eV and atom and averaged over about 0.1 eV, is highest (2.01) at the upper end of that range. Within 1.5 eV of the Fermi level it is lowest (0.028) at −0.45 eV.", "The remaining notes are on the crystal's structure and ground state.", "The magnetic order is undecided, since the lowest states are too close to rank with confidence. DFT often gives a metal weak moments that the real one lacks, so this one's may not be real."]}, "run_times": {"this_property": ["Our DFT code, r²SCAN single point with density of states (14 atoms, 6×6×6 k-mesh, 10×10×10 k-mesh for the density of states, spin-polarised): 4.3 min on 16 vCPUs (AMD EPYC)."]}}